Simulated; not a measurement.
{"formula": "Cu3VTe2S2", "space_group": "Cmm2", "property": "large polarons", "method": {"name": "r²SCAN, by Fröhlich's model and Feynman's solution of it, from the band masses, the Born charges and the vibrations at Γ", "program": "dft", "known_error": "In our tests on six simple semiconductors and halides, the electrons' coupling lay within 20% of the value that follows from measurements in five (listed by Devreese, arXiv:cond-mat/0004497) and was half of it in CuCl (whose measured phonon we took from memory), and holes, edges of d or f bands and compounds of Pb, Bi or Po weren't tested."}, "notes": ["Spin–orbit coupling is left out. Where an edge is made of the levels of Te, other than s levels, it can change that carrier's mass severalfold, and the other values change with the mass.", "Masses are in electron masses, at the polar phonons' energy from each band edge, and α is the Fröhlich coupling. The model leaves out short-range forces, which can trap a carrier whatever its α.", "Here k is in the reciprocal vectors of the cell that is given.", "The remaining notes are on the crystal's structure and ground state.", "r²SCAN puts Cu's and Ag's filled d levels too high, so such a compound's gap is typically 0.6 to 1.1 eV too narrow, and can close."], "caution": "Some of these results are doubtful; see the notes after them.", "values": {"electron_frohlich_coupling": 0.187, "electron_polaron_binding_meV": 5.0, "electron_polaron_mass_m_e": 1.5, "hole_frohlich_coupling": 0.106, "hole_polaron_binding_meV": 2.8, "hole_polaron_mass_m_e": 0.48, "mean_longitudinal_polar_phonon_meV": 26}, "structure": {"cell": {"a": 7.799, "b": 8.202, "c": 5.62}, "sites": [["Cu", "2a", 0, 0, 0], ["Cu", "4c", 0.25, 0.25, 0.4624], ["V", "2a", 0, 0, 0.4808], ["Te", "4d", 0.2679, 0, 0.7401], ["S", "4e", 0, 0.2193, 0.2539]], "relaxed_in": "r²SCAN", "starting_structure": "a calculated one, made by putting other elements into a structure from the Materials Project or the Crystallography Open Database and relaxing it with the learned potential PET-OMat"}, "ground_state": {"method": "r²SCAN", "program": "dft", "energy_above_hull_meV_per_atom": 5, "magnetic_order": "none"}, "notes_on_the_results": {"notes": ["ε∞ is 8.73 and ε₀ is 9.23, and 1/ε∞ − 1/ε₀, as a mean over directions, is 0.00626. The longitudinal polar modes that screen most lie between 16 and 54 meV. One mean stands for them only roughly.", "Electrons, at the zone-boundary point k = (0, 0, 0.5): the conductivity mass is 1.5, and α uses ⟨√m⟩² = 1.6. Summed over the polar modes, α is 0.19, and with a mean phonon of 27 meV the length √(ħ/2mω) is 9.6 Å. The polaron is bound by 5.0 meV, and its mass is 1.5. By direction and band, the masses run from about 0.90 to 3.0 or more, so one mass stands for them only roughly. Another valley at a point near k = (0.5, 0.5, 0), 0.06 eV further from the gap, is left out.", "Holes, at the zone-boundary point k = (0, 1, 0.5): the conductivity mass is 0.47, and α uses ⟨√m⟩² = 0.49. Summed over the polar modes, α is 0.11, and with a mean phonon of 26 meV the length √(ħ/2mω) is 17.2 Å. The polaron is bound by 2.8 meV, and its mass is 0.48.", "With so narrow a calculated gap, ε∞ and a light band's mass can be far off, and the polarons' values with them."]}, "run_times": {"this_property": ["r²SCAN DFPT Γ-point phonons, permittivity and Born charges with their ground state (8 atoms, 128 k-points, further k-points of its own for the field's response): 38 s on 16 vCPUs (AMD EPYC).", "r²SCAN single point with band energies, 5 runs (8 atoms, 128 k-points): from 11 s (bands at 15 k-points) to 24 s (bands at 56 k-points) on 4 vCPUs (Intel Xeon), summing to 92 s.", "Together these used 16 vCPU-minutes."]}}